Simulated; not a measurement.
{"formula": "As2Se5", "space_group": "Fdd2", "property": "infrared spectrum", "method": {"name": "r²SCAN+rVV10, from the harmonic vibrations at Γ and the Born charges, with the response to a field in r²SCAN", "program": "dft", "known_error": "In our tests of r²SCAN on 200 measured infrared and Raman lines of 41 crystals, half of the frequencies were within 1.6% and nine in ten within 7%, soft ones worst, but no intensity was compared with a measurement."}, "notes": ["By symmetry, the optical modes are 10A2, seen in Raman spectra alone; and 9A1 + 10B1 + 10B2, seen in both Raman and infrared spectra.", "Only a few kinds of bond are examined in naming a mode's motion, so it may also stretch others.", "The lines are at their harmonic, transverse frequencies. Stability away from Γ wasn't calculated. Intensities are areas, averaged over directions and for a mole of the formula as it's written. A relative one has the largest as 100, and is null where symmetry forbids the line. Brackets give the direction of the field that is absorbed. Only the main shares of the kinetic energy are given.", "The remaining notes are on the crystal's structure and ground state.", "The gap in r²SCAN+rVV10 is typically 20 to 30% too narrow, by our tests."], "caution": "Some of these results are doubtful; see the notes after them.", "values": {"infrared_active_lines": 29, "strongest_line_cm-1": 221, "its_intensity_km_per_mol": 142, "total_intensity_km_per_mol": 454, "highest_polar_longitudinal_frequency_cm-1": 301, "lines": [{"frequency_cm-1": 27, "symmetry": "B1 (∥ a)", "relative_intensity": 0, "raman_active": true, "kinetic_energy": "Se 77%, As 23%"}, {"frequency_cm-1": 29, "symmetry": "B2 (∥ b)", "relative_intensity": 0, "raman_active": true, "kinetic_energy": "Se 97%"}, {"frequency_cm-1": 33, "symmetry": "A1 (∥ c)", "relative_intensity": 0, "raman_active": true, "kinetic_energy": "Se 60%, As 40%"}, {"frequency_cm-1": 37, "symmetry": "A2", "relative_intensity": null, "raman_active": true, "kinetic_energy": "Se 92%"}, {"frequency_cm-1": 39, "symmetry": "B1 (∥ a)", "relative_intensity": 0, "raman_active": true, "kinetic_energy": "Se 81%, As 19%"}, {"frequency_cm-1": 42, "symmetry": "B2 (∥ b)", "relative_intensity": 0, "raman_active": true, "kinetic_energy": "Se 94%"}, {"frequency_cm-1": 48, "symmetry": "B1 (∥ a)", "relative_intensity": 0, "raman_active": true, "kinetic_energy": "Se 89%"}, {"frequency_cm-1": 49, "symmetry": "A2", "relative_intensity": null, "raman_active": true, "kinetic_energy": "Se 73%, As 27%"}, {"frequency_cm-1": 50, "symmetry": "A1 (∥ c)", "relative_intensity": 0, "raman_active": true, "kinetic_energy": "Se 68%, As 32%"}, {"frequency_cm-1": 72, "symmetry": "A1 (∥ c)", "relative_intensity": 0, "raman_active": true, "kinetic_energy": "Se 89%"}, {"frequency_cm-1": 72, "symmetry": "A2", "relative_intensity": null, "raman_active": true, "kinetic_energy": "Se 81%, As 19%"}, {"frequency_cm-1": 73, "symmetry": "B1 (∥ a)", "relative_intensity": 0, "raman_active": true, "kinetic_energy": "Se 67%, As 33%"}, {"frequency_cm-1": 75, "symmetry": "B2 (∥ b)", "relative_intensity": 1, "raman_active": true, "kinetic_energy": "Se 81%, As 19%"}, {"frequency_cm-1": 79, "symmetry": "B2 (∥ b)", "relative_intensity": 1, "raman_active": true, "kinetic_energy": "Se 83%, As 17%"}, {"frequency_cm-1": 90, "symmetry": "A1 (∥ c)", "relative_intensity": 0, "raman_active": true, "kinetic_energy": "Se 76%, As 24%"}, {"frequency_cm-1": 93, "symmetry": "A2", "relative_intensity": null, "raman_active": true, "kinetic_energy": "Se 60%, As 40%"}, {"frequency_cm-1": 94, "symmetry": "B1 (∥ a)", "relative_intensity": 1, "raman_active": true, "kinetic_energy": "Se 84%, As 16%"}, {"frequency_cm-1": 97, "symmetry": "B2 (∥ b)", "relative_intensity": 0, "raman_active": true, "kinetic_energy": "Se 60%, As 40%"}, {"frequency_cm-1": 100, "symmetry": "B1 (∥ a)", "relative_intensity": 0, "raman_active": true, "kinetic_energy": "Se 86%"}, {"frequency_cm-1": 115, "symmetry": "A2", "relative_intensity": null, "raman_active": true, "kinetic_energy": "Se 64%, As 36%"}, {"frequency_cm-1": 122, "symmetry": "A2", "relative_intensity": null, "raman_active": true, "kinetic_energy": "Se 86%"}, {"frequency_cm-1": 125, "symmetry": "B2 (∥ b)", "relative_intensity": 3, "raman_active": true, "kinetic_energy": "Se 69%, As 31%"}, {"frequency_cm-1": 125, "symmetry": "A1 (∥ c)", "relative_intensity": 0, "raman_active": true, "kinetic_energy": "Se 93%"}, {"frequency_cm-1": 221, "symmetry": "B2 (∥ b)", "relative_intensity": 100, "raman_active": true, "kinetic_energy": "Se 64%, As 36%", "motion": "stretches As–Se"}, {"frequency_cm-1": 226, "symmetry": "B1 (∥ a)", "relative_intensity": 69, "raman_active": true, "kinetic_energy": "As 51%, Se 49%", "motion": "stretches As–Se"}, {"frequency_cm-1": 227, "symmetry": "A1 (∥ c)", "relative_intensity": 28, "raman_active": true, "kinetic_energy": "As 52%, Se 48%", "motion": "stretches As–Se"}, {"frequency_cm-1": 232, "symmetry": "B1 (∥ a)", "relative_intensity": 28, "raman_active": true, "kinetic_energy": "Se 70%, As 30%", "motion": "stretches As–Se and Se–Se"}, {"frequency_cm-1": 240, "symmetry": "A2", "relative_intensity": null, "raman_active": true, "kinetic_energy": "Se 53%, As 47%", "motion": "stretches As–Se"}, {"frequency_cm-1": 243, "symmetry": "A1 (∥ c)", "relative_intensity": 24, "raman_active": true, "kinetic_energy": "Se 51%, As 49%", "motion": "stretches As–Se"}, {"frequency_cm-1": 250, "symmetry": "B2 (∥ b)", "relative_intensity": 0, "raman_active": true, "kinetic_energy": "Se 59%, As 41%", "motion": "stretches As–Se"}, {"frequency_cm-1": 253, "symmetry": "A2", "relative_intensity": null, "raman_active": true, "kinetic_energy": "Se 61%, As 39%", "motion": "stretches As–Se"}, {"frequency_cm-1": 264, "symmetry": "A2", "relative_intensity": null, "raman_active": true, "kinetic_energy": "As 56%, Se 44%", "motion": "stretches As–Se"}, {"frequency_cm-1": 264, "symmetry": "B2 (∥ b)", "relative_intensity": 5, "raman_active": true, "kinetic_energy": "As 56%, Se 44%", "motion": "stretches As–Se"}, {"frequency_cm-1": 266, "symmetry": "A1 (∥ c)", "relative_intensity": 1, "raman_active": true, "kinetic_energy": "Se 95%", "motion": "stretches Se–Se"}, {"frequency_cm-1": 269, "symmetry": "A2", "relative_intensity": null, "raman_active": true, "kinetic_energy": "Se 85%", "motion": "stretches Se–Se"}, {"frequency_cm-1": 270, "symmetry": "B1 (∥ a)", "relative_intensity": 6, "raman_active": true, "kinetic_energy": "Se 77%, As 23%", "motion": "stretches Se–Se and As–Se"}, {"frequency_cm-1": 270, "symmetry": "B2 (∥ b)", "relative_intensity": 19, "raman_active": true, "kinetic_energy": "Se 75%, As 25%", "motion": "stretches Se–Se and As–Se"}, {"frequency_cm-1": 297, "symmetry": "B1 (∥ a)", "relative_intensity": 10, "raman_active": true, "kinetic_energy": "As 52%, Se 48%", "motion": "stretches As–Se"}, {"frequency_cm-1": 299, "symmetry": "A1 (∥ c)", "relative_intensity": 19, "raman_active": true, "kinetic_energy": "As 52%, Se 48%", "motion": "stretches As–Se"}]}, "structure": {"cell": {"a": 11.791, "b": 21.686, "c": 6.703}, "sites": [["As", "16b", 0.1293, 0.1135, 0], ["Se", "8a", 0, 0, 0.2806], ["Se", "16b", 0.0682, 0.1075, 0.6579], ["Se", "16b", 0.0903, 0.2555, 0.3228]], "relaxed_in": "r²SCAN+rVV10", "starting_structure": "a calculated one from the Open Quantum Materials Database"}, "ground_state": {"method": "r²SCAN+rVV10", "program": "dft", "energy_above_hull_meV_per_atom": 56, "magnetic_order": "none"}, "notes_on_the_results": {"notes": ["The Born charges, as means over directions and each element's atoms, are 1.56 for As and −0.62 for Se. A line's dipole needn't follow from the mean Born charges, since their principal values run from 0.25 to 2.45 for As and from −1.83 to 0.92 for Se.", "The stiffness against its softest strain is too small, or too uncertain, to tell whether the structure is mechanically stable.", "The remaining notes are on the crystal's structure and ground state.", "Another structure of this formula, one built by analogy with a form of P₂Se₅, in space group P2_1/c, made of separate As₂Se₅ molecules, lies 9 meV per atom below the crystal."]}, "run_times": {"this_property": ["r²SCAN+rVV10 finite-difference Γ-point phonons with their ground state (14 atoms, 48 k-points): 2.8 min on 16 vCPUs (AMD EPYC).", "r²SCAN DFPT permittivity and Born charges with their ground state (14 atoms, 48 k-points, further k-points of its own for the field's response): 3.4 min on 4 vCPUs (Intel Xeon).", "Together these used 58 vCPU-minutes."]}}